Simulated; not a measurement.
{"formula": "Li4ZnAl3", "space_group": "P-4m2", "property": "electric field gradients and quadrupole couplings", "method": {"name": "r²SCAN", "program": "dft", "known_error": "In our tests on 74 crystals, 83 quadrupole couplings of various elements lay typically 10% from the measured ones, and within 25% four times in five, though small ones can be far off."}, "notes": ["The gradients are for atoms at rest. Vzz is the tensor's principal value of largest size. A coupling is the size of eQVzz/h, for the isotope's tabulated quadrupole moment Q (Stone, IAEA, INDC(NDS)-0833, 2021). A site's number counts its element's sites in the structure's order."], "caution": "Some of these results are doubtful; see the notes after them.", "structure": {"cell": {"a": 4.414, "c": 6.267}, "sites": [["Li", "1a", 0, 0, 0], ["Li", "1c", 0.5, 0.5, 0.5], ["Li", "2g", 0, 0.5, 0.2383], ["Zn", "1b", 0.5, 0.5, 0], ["Al", "1d", 0, 0, 0.5], ["Al", "2g", 0, 0.5, 0.7576]], "relaxed_in": "r²SCAN", "starting_structure": "a calculated one from the Open Quantum Materials Database"}, "values": {"sites": {"Li1": {"Vzz_1e21_V_per_m2": 0.02}, "Li2": {"Vzz_1e21_V_per_m2": -0.01}, "Li3": {"Vzz_1e21_V_per_m2": -0.03}, "Zn": {"Vzz_1e21_V_per_m2": null}, "Al1": {"Vzz_1e21_V_per_m2": -0.08, "asymmetry": 0.0, "Vzz_axis": "along c", "isotope": "27Al", "quadrupole_coupling_size_MHz": 0.28, "highest_NQR_line_MHz": 0.084}, "Al2": {"Vzz_1e21_V_per_m2": 0.06, "asymmetry": 0.21, "Vzz_axis": "at right angles to c", "isotope": "27Al", "quadrupole_coupling_size_MHz": 0.22, "highest_NQR_line_MHz": 0.066}}}, "ground_state": {"method": "r²SCAN", "program": "dft", "energy_above_hull_meV_per_atom": 0, "magnetic_order": "none"}, "notes_on_the_results": {"notes": ["In 10²¹ V/m², Vzz comes out as +0.1 (asymmetry 0.00) at Zn. That isn't given as a value, since it changes much with the k-points.", "At Al1, a coarser mesh of k-points changes the gradient by 18%.", "At Al2, a coarser mesh of k-points changes the gradient by 29%.", "By Löwdin's projections, Al1's p orbital along the axis of Vzz holds 0.90 electrons, and the two across it 0.89 each on average; Al2's p orbital along the axis of Vzz holds 0.91 electrons, and the two across it 1.08 each on average. These counts move charge from anions to cations, so they compare only between sites with like neighbours, and to about 0.03 electron. In our tests an imbalance of under 0.2 electron followed the gradient poorly.", "At Li1, Li2 and Li3, a coarser mesh of k-points may change the gradient by up to a quarter, or by 0.04 × 10²¹ V/m² where it is small.", "At Li1 the asymmetry comes out as 0.00, and 7Li's coupling and highest NQR line as 0.017 and 0.009 MHz. Only Vzz is given as a value, and it shows only that the gradient is near zero, since in a metal so small a one may be mostly the k-mesh's noise.", "At Li2 the asymmetry comes out as 0.00, and 7Li's coupling and highest NQR line as 0.013 and 0.007 MHz. Only Vzz is given as a value, and it shows only that the gradient is near zero, since in a metal so small a one may be mostly the k-mesh's noise.", "At Li3 the asymmetry comes out as 0.91, and 7Li's coupling and highest NQR line as 0.03 and 0.017 MHz. Only Vzz is given as a value, and it shows only that the gradient is near zero, since in a metal so small a one may be mostly the k-mesh's noise.", "Where the asymmetry is near 1, Vzz's sign and axis say little."]}, "run_times": {"this_property": ["r²SCAN single point with electric field gradients (8 atoms, 3,042 k-points): 19 s on 16 vCPUs (Intel Xeon).", "r²SCAN single point with electric field gradients (8 atoms, 1,400 k-points): 19 s on 4 vCPUs (Intel Xeon).", "r²SCAN single point (8 atoms, 720 k-points): 19 s on 4 vCPUs (Intel Xeon).", "Together these used 7.6 vCPU-minutes."]}}